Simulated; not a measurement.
{"series": "Cu on Zn's site in different crystals", "what_changes": "the host, in order of its band gap", "about": "These values are gathered from the members' own records, and the series may have further members that aren't given here. A pair of members is compared in the methods that have both. The methods disagree on it if two put it in opposite orders, each by more than any stated margin, and it's otherwise too close to tell if one is within that margin. Signs are counted likewise. A percentage is null where the mean size is within the margin. Agreement between methods doesn't show that they're right.", "quantities": [{"quantity": "the donor level, at which it stops being positive, in eV below the conduction-band bottom", "methods_and_checks": ["Each member is one guest atom in a supercell at one k-point, corrected for the cell's size, and usually by a larger cell in r²SCAN, which in narrow gaps has four. With VASP its structures were searched for in PBEsol and relaxed in r²SCAN, with rVV10 where that is named. The hybrids HSE06 and DD-RSH-CAM, in our DFT code, start mainly from those and from each other's, and r²SCAN's levels are set against HSE06's band edges, so the three aren't independent. Spin–orbit coupling is left out. Where an element has several sites, members may be on different ones. A value that isn't settled is left out, and the members' own records have further doubts. On 104 measured levels r²SCAN was 14% of the gap off on average, which passed our mark. It missed on 3d metals on a site and in Ge. On 105 measured levels HSE06 was 13% of the gap off on average, which passed our mark. It missed on 3d metals on a site, on interstitials and in Ge. On 98 measured levels DD-RSH-CAM was 16% of the gap off on average, which passed our mark. It missed on 3d metals on a site, on interstitials, in Ge, on single acceptors, on interstitial hydrogen and on 3d metals. The tests of the method as it's run here weren't blind: the calculation, and our rules for which values count, were refined after results on those cases had been seen, though nothing was fitted to them. In earlier blind tests against measurement, all three passed our mark on hydrogen and missed it on single donors, and r²SCAN passed it on 3d metals and missed it on single acceptors. A level in the gap is never negative, so the tally of signs says nothing here."], "members": [{"member": "ZnO (P6_3mc)", "r²SCAN": 1.59, "HSE06": 2.34, "DD-RSH-CAM": 3.36}, {"member": "ZnTe (F-43m)", "note": "None was found in r²SCAN+rVV10. None is counted, though there may be one, in HSE06. It isn't settled in DD-RSH-CAM."}, {"member": "ZnSe (F-43m)", "note": "None is counted, though there may be one, in each method."}, {"member": "MgZn7Se8 (F-43m)", "note": "None is counted, though there may be one, in each method."}, {"member": "MgZn3Se4 (P-43m)", "note": "None was found in HSE06 and DD-RSH-CAM.", "r²SCAN": 2.32}, {"member": "Zn4SeS3 (P-43m)", "note": "None is counted, though there may be one, in each method. It has no larger supercell."}, {"member": "MgZnSe2 (P-4m2)", "note": "It isn't settled in DD-RSH-CAM.", "r²SCAN+rVV10": 2.57, "HSE06": 2.91}, {"member": "MgZnO2 (Pmc2_1)", "note": "It isn't settled in DD-RSH-CAM.", "r²SCAN": 2.66, "HSE06": 3.24}, {"member": "ZnS (F-43m)", "note": "None is counted, though there may be one, in each method."}], "agreement": {"margin": 0.05, "all methods": {"on_each_member's_sign": {"agree": 3, "disagree": 0}, "on_each_pair's_order": {"agree": 1, "disagree": 0}}, "HSE06 against r²SCAN": {"on_each_member's_sign": {"agree": 2, "disagree": 0}, "on_each_pair's_order": {"agree": 1, "disagree": 0}, "mean_difference": 0.665, "mean_absolute_difference_as_percent_of_the_mean_size": 31.3, "mean_absolute_difference_in_changes_between_members_as_percent_of_their_mean_size": 15.9}}}, {"quantity": "the acceptor level, at which it turns negative, in eV above the valence-band top", "methods_and_checks": ["Each member is one guest atom in a supercell at one k-point, corrected for the cell's size, and usually by a larger cell in r²SCAN, which in narrow gaps has four. With VASP its structures were searched for in PBEsol and relaxed in r²SCAN, with rVV10 where that is named. The hybrids HSE06 and DD-RSH-CAM, in our DFT code, start mainly from those and from each other's, and r²SCAN's levels are set against HSE06's band edges, so the three aren't independent. Spin–orbit coupling is left out. Where an element has several sites, members may be on different ones. A value that isn't settled is left out, and the members' own records have further doubts. On 104 measured levels r²SCAN was 14% of the gap off on average, which passed our mark. It missed on 3d metals on a site and in Ge. On 105 measured levels HSE06 was 13% of the gap off on average, which passed our mark. It missed on 3d metals on a site, on interstitials and in Ge. On 98 measured levels DD-RSH-CAM was 16% of the gap off on average, which passed our mark. It missed on 3d metals on a site, on interstitials, in Ge, on single acceptors, on interstitial hydrogen and on 3d metals. The tests of the method as it's run here weren't blind: the calculation, and our rules for which values count, were refined after results on those cases had been seen, though nothing was fitted to them. In earlier blind tests against measurement, all three passed our mark on hydrogen and missed it on single donors, and r²SCAN passed it on 3d metals and missed it on single acceptors. A level in the gap is never negative, so the tally of signs says nothing here."], "members": [{"member": "ZnO (P6_3mc)", "note": "None was found in HSE06 and DD-RSH-CAM.", "r²SCAN": 2.53}, {"member": "ZnTe (F-43m)", "note": "A spread carrier makes it less sure in HSE06. It isn't settled in DD-RSH-CAM.", "r²SCAN+rVV10": 0.24, "HSE06": 0.27}, {"member": "ZnSe (F-43m)", "note": "It rests on a trapped carrier's orbital in r²SCAN.", "r²SCAN": 1.12, "HSE06": 0.68, "DD-RSH-CAM": 1.63}, {"member": "MgZn7Se8 (F-43m)", "note": "It rests on a trapped carrier's orbital in r²SCAN.", "r²SCAN": 1.22, "HSE06": 0.8, "DD-RSH-CAM": 1.84}, {"member": "MgZn3Se4 (P-43m)", "r²SCAN": 0.99, "HSE06": 0.87, "DD-RSH-CAM": 1.99}, {"member": "Zn4SeS3 (P-43m)", "note": "It has no larger supercell.", "r²SCAN": 1.04, "HSE06": 0.96, "DD-RSH-CAM": 2.11}, {"member": "MgZnSe2 (P-4m2)", "note": "It isn't settled in DD-RSH-CAM.", "r²SCAN+rVV10": 1.14, "HSE06": 1.01}, {"member": "MgZnO2 (Pmc2_1)", "note": "It isn't settled in DD-RSH-CAM.", "r²SCAN": 3.24, "HSE06": 3.39}, {"member": "ZnS (F-43m)", "note": "It rests on a trapped carrier's orbital in r²SCAN.", "r²SCAN": 1.52, "HSE06": 1.08, "DD-RSH-CAM": 2.31}], "agreement": {"margin": 0.05, "all methods": {"on_each_member's_sign": {"agree": 8, "disagree": 0}, "on_each_pair's_order": {"agree": 11, "disagree": 4, "too_close_to_tell": 1}}, "r²SCAN against HSE06": {"on_each_member's_sign": {"agree": 6, "disagree": 0}, "on_each_pair's_order": {"agree": 10, "disagree": 4, "too_close_to_tell": 1}, "mean_difference": 0.225, "mean_absolute_difference_as_percent_of_the_mean_size": 21.2, "mean_absolute_difference_in_changes_between_members_as_percent_of_their_mean_size": 29.9}, "DD-RSH-CAM against HSE06": {"on_each_member's_sign": {"agree": 5, "disagree": 0}, "on_each_pair's_order": {"agree": 10, "disagree": 0}, "mean_difference": 1.1, "mean_absolute_difference_as_percent_of_the_mean_size": 125.1, "mean_absolute_difference_in_changes_between_members_as_percent_of_their_mean_size": 69.8}, "r²SCAN+rVV10 against HSE06": {"on_each_member's_sign": {"agree": 2, "disagree": 0}, "on_each_pair's_order": {"agree": 1, "disagree": 0}, "mean_difference": 0.05, "mean_absolute_difference_as_percent_of_the_mean_size": 12.5, "mean_absolute_difference_in_changes_between_members_as_percent_of_their_mean_size": 21.6}}}, {"quantity": "formation energy from the elements at 0 K, with the Fermi level in mid-gap, in eV", "methods_and_checks": ["The guest comes from its element at 0 K, and any atom that it replaces returns to its own, so no compound limits their chemical potentials. The Fermi level is in the middle of HSE06's gap, and each method has its own lowest charge there. The elements have r²SCAN's structures and magnetic orders in each method, but for weak moments and moves worth under 0.05 eV, and any change that r²SCAN found in a larger supercell is added in each. Unless it's noted otherwise, the r²SCAN and rev-vdW-DF2 values are VASP's, shifted by our DFT code's difference from it on single points in r²SCAN. The HSE06 value comes from the same code and supercells as its levels, with no dispersion forces. The rev-vdW-DF2 value comes from single points in VASP on r²SCAN's structures and spins, at each charge within 0.5 eV of the lowest in r²SCAN. HSE06's and rev-vdW-DF2's formation energies haven't been checked against measurements."], "members": [{"member": "ZnO (P6_3mc)", "r²SCAN": 2.58, "HSE06": 2.31, "rev-vdW-DF2": 2.62}, {"member": "ZnTe (F-43m)", "r²SCAN+rVV10": 0.73, "HSE06": 0.55, "rev-vdW-DF2": 0.58}, {"member": "ZnSe (F-43m)", "r²SCAN": 1.5, "HSE06": 1.35, "rev-vdW-DF2": 1.33}, {"member": "MgZn7Se8 (F-43m)", "r²SCAN": 1.59, "HSE06": 1.43, "rev-vdW-DF2": 1.44}, {"member": "MgZn3Se4 (P-43m)", "r²SCAN": 1.64, "HSE06": 1.47, "rev-vdW-DF2": 1.47}, {"member": "MgZnSe2 (P-4m2)", "r²SCAN+rVV10": 1.74, "HSE06": 1.54, "rev-vdW-DF2": 1.57}, {"member": "MgZnO2 (Pmc2_1)", "r²SCAN": 2.61, "HSE06": 2.32, "rev-vdW-DF2": 2.67}, {"member": "ZnS (F-43m)", "r²SCAN": 1.49, "HSE06": 1.37, "rev-vdW-DF2": 1.31}], "agreement": {"margin": 0.1, "all methods": {"on_each_member's_sign": {"agree": 8, "disagree": 0}, "on_each_pair's_order": {"agree": 21, "disagree": 0, "too_close_to_tell": 7}}, "rev-vdW-DF2 against HSE06": {"on_each_member's_sign": {"agree": 8, "disagree": 0}, "on_each_pair's_order": {"agree": 21, "disagree": 0, "too_close_to_tell": 7}, "mean_difference": 0.0813, "mean_absolute_difference_as_percent_of_the_mean_size": 6.6, "mean_absolute_difference_in_changes_between_members_as_percent_of_their_mean_size": 26.1}, "r²SCAN against HSE06": {"on_each_member's_sign": {"agree": 6, "disagree": 0}, "on_each_pair's_order": {"agree": 9, "disagree": 0, "too_close_to_tell": 6}, "mean_difference": 0.193, "mean_absolute_difference_as_percent_of_the_mean_size": 11.3, "mean_absolute_difference_in_changes_between_members_as_percent_of_their_mean_size": 15.8}, "r²SCAN+rVV10 against HSE06": {"on_each_member's_sign": {"agree": 2, "disagree": 0}, "on_each_pair's_order": {"agree": 1, "disagree": 0}, "mean_difference": 0.19, "mean_absolute_difference_as_percent_of_the_mean_size": 18.2, "mean_absolute_difference_in_changes_between_members_as_percent_of_their_mean_size": 2.0}}}]}